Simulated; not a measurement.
{"formula": "Tl3BiSc2S6", "space_group": "C2/m", "property": "refractive index and optical absorption", "method": {"name": "r²SCAN by independent particles, moved to HSE06's gap, without excitons, local fields, phonons or spin–orbit coupling", "program": "dft", "known_error": "In our tests on 54 crystals with direct gaps over 1.2 eV, it missed the refractive index measured below the gap by 3% on average, while Abbe numbers were about a quarter too high, and absorption near the edge was often only half the measured."}, "notes": ["If p, d or f levels of Tl and Bi form a band edge, spin–orbit coupling mixes them, which can brighten a weak or forbidden transition, though not one that parity forbids.", "The onsets share the error of HSE06's gap. In our tests on 56 compounds of Tl, Pb or Bi, HSE06 without spin–orbit coupling missed the measured gap by 0.5 eV on average, and was usually too wide.", "Coordinates of k are in the reciprocal axes of the conventional cell.", "The remaining notes are on the crystal's structure and ground state.", "Without spin–orbit coupling, the gap in r²SCAN of a compound of Pb, Bi or Po can be far wider than the real one, as it is in PbTe and Bi₂Te₃.", "With spin–orbit coupling a gap in r²SCAN is usually too narrow, so it needn't be nearer the real one than the gap without."], "caution": "Some of these results are doubtful; see the notes after them.", "structure": {"cell": {"a": 6.778, "b": 11.721, "c": 7.775, "beta": 106.82}, "sites": [["Tl", "2a", 0, 0, 0], ["Tl", "4g", 0, 0.3376, 0], ["Bi", "2d", 0, 0.5, 0.5], ["Sc", "4h", 0, 0.1667, 0.5], ["S", "4i", 0.2092, 0, 0.6915], ["S", "8j", 0.2423, 0.3226, 0.6954]], "relaxed_in": "r²SCAN", "starting_structure": "a calculated one from the Alexandria database"}, "values": {"refractive_index_at_long_wavelengths": 2.98, "electronic_permittivity": 8.9, "refractive_index_at_589_nm": 3.46, "refractive_index_at_589_nm_by_polarisation": {"along b": 3.44, "at 41° from a": 3.45, "at 24° from c": 3.5}, "birefringence_at_long_wavelengths": 0.059, "birefringence_at_589_nm": 0.055, "abbe_number": null, "onset_of_direct_absorption_at_1_per_μm_eV": 2.21, "onset_above_band_gap_eV": 0.96, "onset_of_direct_absorption_at_10_per_μm_eV": 2.68, "direct_absorption_at_589_nm_per_μm": 0, "efficiency_of_an_ideal_solar_cell_0.5_μm_thick_by_direct_absorption_percent": 8.9}, "ground_state": {"method": "r²SCAN", "program": "dft", "energy_above_hull_meV_per_atom": 6, "magnetic_order": "none"}, "notes_on_the_results": {"notes": ["Every transition is moved up by 0.28 eV, which makes the least direct gap 2.18 eV, as in HSE06. The band gap in HSE06 is 1.25 eV, and without phonons nothing is absorbed between the two.", "The transition across r²SCAN's least direct gap, at the zone-boundary point k = (0, 0, 0.5), is forbidden or nearly so: its Kane energy 2|p|²/m is under 0.01 eV. The first transition at that point whose mean Kane energy is 1 eV or more lies 0.70 eV higher.", "The polarisations' onsets lie close together: their spread, from where one reaches 1 per μm to where all do, is 0.02 eV.", "Up to 9 eV, the mean ε₂, smoothed by 0.1 eV, has a peak of 17 at 4.1 eV.", "The mean index rises by 0.4421 from 656 to 486 nm, for an Abbe number of 5.6, which doesn't count, since the crystal absorbs at or near those wavelengths.", "Sunlight (AM1.5G) offers 37.5 mA/cm² above the band gap of 1.25 eV, of which a film 500 nm thick on a mirror, with no reflection at its front, absorbs 10.4 by direct transitions. With only the radiative loss of a perfect absorber with that gap, a film's efficiency would be 8.9%. With so indirect a gap a real film also absorbs with a phonon's help, as silicon does, and could be far more efficient.", "Spin–orbit coupling, which is left out, narrows the least direct gap by 0.30 eV, and may move the onsets by as much. The absorption at 589 nm could then be much stronger. A solar cell's efficiency could be far from this one."]}, "run_times": {"this_property": ["HSE06 single point with band energies (12 atoms, 48 k-points, bands at 2 k-points): 27 s on 16 vCPUs (Intel Xeon).", "r²SCAN single point with independent-particle optics (12 atoms, 63 k-points, 121 bands, k·p interpolation between the k-points): 2.8 min on 4 vCPUs (Intel Xeon).", "r²SCAN single point with independent-particle optics (12 atoms, 63 k-points, 1 k-point for the optics, 32 empty bands): 40 s on 4 vCPUs (Intel Xeon).", "Together these used 21 vCPU-minutes."]}}